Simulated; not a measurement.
{"formula": "Nb4Fe2N", "space_group": "Fd-3m", "property": "magnetocrystalline anisotropy and orbital moments", "method": {"name": "r²SCAN with spin–orbit coupling, by second variation with a local stand-in for r²SCAN's exchange–correlation kernel in the spins' response", "program": "dft", "known_error": "We haven't tested its orbital moments against measurements."}, "notes": ["Orbital moments are means over a site's atoms, within atomic spheres, in second variation, and positive where parallel to the atom's spin.", "The finest k-mesh has 125 points, with 216 empty bands and a smearing of 0.1 eV.", "An element's sites are numbered as they come in the structure.", "The remaining notes are on the crystal's structure and ground state.", "r²SCAN can give a metal moments that are too large, or that the real one lacks, and can choose the wrong order."], "structure": {"origin_choice": 2, "cell": {"a": 11.687}, "sites": [["Nb", "16c", 0, 0, 0], ["Nb", "48f", 0.4403, 0.125, 0.125], ["Fe", "32e", 0.2065, 0.2065, 0.2065], ["N", "16d", 0.5, 0.5, 0.5]], "relaxed_in": "r²SCAN", "starting_structure": "a calculated one from the Materials Project"}, "values": {"anisotropy_constant_MJ_per_m3": null, "spin_magnetisation_T": 0.56, "orbital_moments_μB": {"spins along a": {"Nb1": -0.007, "Nb2": -0.006, "Fe": 0.044}}}, "ground_state": {"method": "r²SCAN", "program": "dft", "energy_above_hull_meV_per_atom": 0, "magnetic_order": "ferromagnetic"}, "notes_on_the_results": {"notes": ["Spin–orbit coupling is added to the collinear state by second variation. In r²SCAN the spin moments within atomic spheres are Nb1 −0.30, Nb2 0.07, Fe 2.53 μB.", "The crystal and its order are cubic, so to second order in the coupling no direction is favoured. The fourth-order constant that is left isn't calculated. In a metal it is usually some hundredths of a MJ/m³, but can be much more where an atom has a large orbital moment."]}, "run_times": {"this_property": ["r²SCAN single point with force-theorem magnetic anisotropy (28 atoms, 5×5×5 k-mesh, spin-polarised): 61 s on 16 vCPUs (AMD EPYC)."]}}